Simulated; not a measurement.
{"formula": "CeIrH3", "space_group": "Cmcm", "property": "band gap", "method": {"name": "HSE06, without phonons or spin–orbit coupling", "program": "dft", "known_error": "In our tests HSE06 closed several narrow gaps, of up to 0.3 eV, and an optical one of 0.75 eV. A zero can also be false where the real crystal has a lower symmetry."}, "notes": ["The run keeps the crystal's symmetry, so it could miss a gap that needs orbitals or charges to order.", "The remaining notes are on the crystal's structure and ground state.", "r²SCAN leaves the 4f electron of trivalent Ce at the Fermi level, which can make an insulator a metal. A partly filled 4f shell has several states in r²SCAN, and a calculation can end in one that is up to 0.1 eV per atom above the lowest.", "r²SCAN can give a metal moments that are too large, or that the real one lacks, and can choose the wrong order."], "values": {"band_gap_eV": 0.0}, "structure": {"cell": {"a": 3.982, "b": 11.788, "c": 4.776}, "sites": [["Ce", "4c", 0, 0.126, 0.25], ["Ir", "4c", 0, 0.4213, 0.25], ["H", "4c", 0, 0.9186, 0.25], ["H", "8f", 0, 0.3186, 0.0079]], "relaxed_in": "r²SCAN", "starting_structure": "a calculated one from the Alexandria database"}, "ground_state": {"method": "r²SCAN", "program": "dft", "energy_above_hull_meV_per_atom": 11, "band_gap_eV": 0.0, "band_gap_with_spin_orbit_eV": 0.0, "magnetic_order": "ferromagnetic"}, "notes_on_the_results": {"notes": ["Neither spin has a gap at the Fermi level in HSE06."]}, "run_times": {"this_property": ["HSE06 single point with band energies, 2 runs (10 atoms, 144 k-points, bands at 10 k-points, spin-polarised): 3.8 to 6.0 min each on 16 vCPUs.", "PBEsol+U single point, 2 runs (10 atoms, 36 k-points, spin-polarised): 18 to 22 s each on 4 vCPUs (Intel Xeon).", "PBEsol+U search for the lowest filling of the orbitals (10 atoms, 36 k-points, spin-polarised, light settings): 11 s on 4 vCPUs (Intel Xeon).", "Together these used 2.7 vCPU-hours."]}}